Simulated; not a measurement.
{"formula": "C12H14N2OS", "space_group": "P-1", "property": "band gap under pressure", "method": {"name": "r²SCAN+rVV10, from cells of slightly less and more volume with the shape and atoms relaxed, at 0 K", "program": "dft", "known_error": "In our tests of r²SCAN on nine mostly stiff crystals without moments, the gap's dE/d ln V was on average 1.0 eV from the measured one and its dE/dP 7 meV per GPa, though a soft crystal's error per GPa can be many times that."}, "notes": ["The remaining notes are on the crystal's structure and ground state.", "In a crystal of molecules, the gap in r²SCAN+rVV10 was typically 35 to 45% narrower than by G₀W₀ in our tests."], "caution": "Some of these results are doubtful; see the notes after them.", "values": {"gap_slope_with_pressure_meV_per_GPa": null, "gap_slope_with_log_volume_eV": null, "least_direct_gap_slope_with_log_volume_eV": null, "hydrostatic_bulk_modulus_GPa": null}, "structure": {"cell": {"a": 7.263, "b": 8.921, "c": 9.35, "alpha": 111.36, "beta": 88.86, "gamma": 101.46}, "sites": [["C", "2i", 0.0343, 0.322, 0.0498], ["C", "2i", 0.068, 0.7964, 0.1007], ["C", "2i", 0.2309, 0.3958, 0.026], ["C", "2i", 0.2351, 0.3475, 0.5112], ["C", "2i", 0.2652, 0.9008, 0.4768], ["C", "2i", 0.2574, 0.6306, 0.5049], ["C", "2i", 0.2822, 0.1265, 0.8454], ["C", "2i", 0.2861, 0.5314, 0.5847], ["C", "2i", 0.2992, 0.8024, 0.5703], ["C", "2i", 0.367, 0.6092, 0.7344], ["C", "2i", 0.3722, 0.8771, 0.7238], ["C", "2i", 0.4106, 0.7794, 0.8026], ["H", "2i", 0.0392, 0.5779, 0.8954], ["H", "2i", 0.0399, 0.2588, 0.1301], ["H", "2i", 0.075, 0.735, 0.1815], ["H", "2i", 0.103, 0.3076, 0.4416], ["H", "2i", 0.1147, 0.8965, 0.4626], ["H", "2i", 0.2123, 0.8487, 0.0842], ["H", "2i", 0.1998, 0.573, 0.3865], ["H", "2i", 0.2193, 0.2912, 0.5981], ["H", "2i", 0.3183, 0.852, 0.3625], ["H", "2i", 0.3344, 1.0297, 0.5303], ["H", "2i", 0.3437, 0.2984, 0.4361], ["H", "2i", 0.3958, 0.5353, 0.798], ["H", "2i", 0.4697, 0.3489, 0.9159], ["H", "2i", 0.4709, 0.8397, 0.9198], ["O", "2i", 0.3021, 0.5418, 0.0963], ["N", "2i", 0.3309, 0.2963, 0.9224], ["N", "2i", 0.4159, 0.049, 0.8022], ["S", "2i", 0.0431, 0.0296, 0.8115]], "relaxed_in": "r²SCAN+rVV10", "starting_structure": "a measured one from the Crystallography Open Database"}, "ground_state": {"method": "r²SCAN+rVV10", "program": "dft", "energy_above_hull_meV_per_atom": 157, "band_gap_eV": 3.31, "magnetic_order": "none"}, "notes_on_the_results": {"notes": ["Under pressure the structure rearranges, with atoms moving by up to 0.13 Å, so the numbers that follow may be far off, and don't count as results. With 2% less and more volume (steps of 0.02 in ln V), and the shape and atoms relaxed, the pressure changes by +0.23 and −0.21 GPa, which is a bulk modulus of 10.9 GPa. Each 1% of volume changes a by 0.26%, b by 0.26% and c by 0.55%, and the angles too. The r²SCAN+rVV10 gap changes by −40 meV when squeezed and by +37 meV when stretched, so dE/d ln V is 1.94 eV and dE/dP is −177.6 meV per GPa. The least direct gap changes by −33 meV when squeezed and by +30 meV when stretched, so its dE/d ln V is 1.56 eV and its dE/dP is −142.8 meV per GPa.", "The remaining notes are on the crystal's structure and ground state.", "Its volume ends 8% smaller and its cell's c ends 7% shorter than in the measured structure from which it began. The calculation leaves out thermal and zero-point expansion."]}, "run_times": {"this_property": ["r²SCAN+rVV10 relaxation in a fixed cell, 11 runs (60 atoms, 80 k-points): from 42 s (1 step) to 4.2 min (12 steps) on 16 vCPUs (Intel Xeon), summing to 26 min.", "r²SCAN+rVV10 single point with band energies, 3 runs (60 atoms, 24 k-points, bands at 68 k-points): 21 to 41 s each on 16 vCPUs (Intel Xeon), summing to 99 s.", "Together these used 7.4 vCPU-hours."]}}